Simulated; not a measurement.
{"formula": "CaHfO3", "space_group": "P4mm", "property": "effective masses", "method": {"name": "r²SCAN without spin–orbit coupling or phonons, as the bare bands' conductivity masses, averaged over each edge's carriers at 300 K", "program": "The DFT code and BoltzTraP2 26.3.1", "known_error": "In our tests against HSE06 with spin–orbit coupling, r²SCAN's mean masses were 8% off for the electrons of 12 semiconductors and 13% off for the holes of nine, which were mostly too light."}, "notes": ["A carrier's mass is the harmonic mean over directions.", "The distance to the next band is the least at one k-point, among the states within 0.1 eV of the edge.", "The remaining notes are on the crystal's structure and ground state.", "The gap in r²SCAN is typically 20 to 30% too narrow, by our tests."], "caution": "The crystal's structure or ground state is in some doubt; see the notes after the results.", "structure": {"cell": {"a": 4.041, "c": 4.233}, "sites": [["Ca", "1a", 0, 0, 0], ["Hf", "1b", 0.5, 0.5, 0.6009], ["O", "1b", 0.5, 0.5, 0.136], ["O", "2c", 0.5, 0, 0.6801]], "relaxed_in": "r²SCAN", "starting_structure": "a guess, made by putting other elements into a known structure and scaling its cell"}, "values": {"electron_mass_mₑ": 0.63, "electron_masses_by_direction_mₑ": {"in the ab plane": 0.49, "along c": 1.4}, "electron_density_of_states_mass_mₑ": 1.0, "effective_density_of_conduction_states_at_300_K_per_cm3": 2.6e+19, "conduction_bottom_at": "Γ", "distance_to_the_next_conduction_band_eV": 0.01, "hole_mass_mₑ": 1.7, "hole_masses_by_direction_mₑ": {"in the ab plane": 2.4, "along c": 1.1}, "hole_density_of_states_mass_mₑ": 5.0, "effective_density_of_valence_states_at_300_K_per_cm3": 2.8e+20, "valence_top_at": "R", "distance_to_the_next_valence_band_eV": 0.0}, "ground_state": {"method": "r²SCAN", "program": "dft", "energy_above_hull_meV_per_atom": 131, "magnetic_order": "none"}, "notes_on_the_results": {"notes": ["The remaining notes are on the crystal's structure and ground state.", "The crystal's relaxation moved far from the starting structure.", "The crystal lies 131 meV per atom above another structure of this formula, one from the Materials Project in space group Pnma."]}, "run_times": {"this_property": ["r²SCAN single point with band energies, 6 runs (5 atoms, 128 k-points): from 7 s (bands at 30 k-points) to 20 s (bands at 320 k-points) on 4 vCPUs (AMD EPYC), summing to 82 s.", "BoltzTraP2, band interpolation and Boltzmann transport (5 atoms, 4 bands, 567 irreducible k-points): 35 s on 4 vCPUs (Intel Xeon).", "Together these used 7.8 vCPU-minutes."]}}